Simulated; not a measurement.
{"formula": "Cs2Pu(PO4)2", "space_group": "P-3m1", "property": "Bader charges", "method": {"name": "r²SCAN+U (U = 1 eV on Pu), with Bader's analysis of the density", "program": "our DFT code", "known_error": "In our tests on over 100 crystals, our DFT code's and VASP's mean charges of an element differed by 0.01 e in the median, and by about 0.3 e at most, in perchlorates, where our DFT code's match a calculation with all the electrons."}, "notes": ["Sites are numbered by element in the order of the structure's list, and are given only where an element's atoms differ by 0.05 e or more.", "A Bader charge is not an oxidation state: in a salt it's usually smaller, and in an alloy it also counts how the atoms share the space.", "Our own script averages the atoms' charges, and gives any maximum of the density on a bond between two like atoms of a non-metal or metalloid to those atoms.", "The values leave out spin–orbit coupling.", "The remaining notes are on the crystal's structure and ground state.", "r²SCAN+U can choose the wrong magnetic order, or give one to a crystal that really has none."], "caution": "The crystal's structure or ground state is in some doubt; see the notes after the results.", "structure": {"cell": {"a": 5.713, "c": 9.353}, "sites": [["Cs", "2d", "1/3", "2/3", 0.3322], ["Pu", "1a", 0, 0, 0], ["P", "2d", "1/3", "2/3", 0.8088], ["O", "2d", "1/3", "2/3", 0.6475], ["O", "6i", 0.1863, 0.8137, 0.8661]], "relaxed_in": "r²SCAN+U (U = 1 eV on Pu)", "starting_structure": "a guess, made by putting other elements into another crystal's structure, and relaxing or resizing it with learned potentials"}, "values": {"mean_charges_e": {"Cs": 0.9, "Pu": 2.67, "P": 3.87, "O": -1.53}, "charges_of_unlike_sites_e": {"O1": -1.58, "O2": -1.51}, "mean_basin_volumes_Å3": {"Cs": 37.0, "Pu": 16.6, "P": 2.8, "O": 18.0}}, "ground_state": {"method": "r²SCAN+U", "program": "our DFT code", "energy_above_hull_meV_per_atom": 0, "magnetic_order": "antiferromagnetic"}, "notes_on_the_results": {"notes": ["The basins leave out 9% of the cell, where the density is under 0.001 electrons per bohr³.", "The remaining notes are on the crystal's structure and ground state.", "The crystal's relaxation began in space group P-3 with 13 atoms in the primitive cell, and ended within 0.03 Å of the higher symmetry of space group P-3m1.", "The ground state's moments on plutonium are the spins alone, without the orbital moments that spin–orbit coupling brings. The real moments on plutonium, and their order, may be quite different, or they may vanish.", "In its magnetic order, a distortion shifts atoms by up to 0.02 Å, which is averaged out in the structure that is given."]}, "run_times": {"this_property": ["Our DFT code, r²SCAN+U single point with Bader charges (26 atoms, 96 k-points, spin-polarised): 62 s on 16 vCPUs (AMD EPYC)."]}}